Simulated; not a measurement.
{"formula": "CsW3Cl9", "space_group": "P-3", "property": "phonon spectrum", "method": {"name": "harmonic phonons by finite displacements in r²SCAN+U+rVV10", "program": "The DFT code for the forces and phonopy 4.13 for the interpolation, with our own scripts for the force constants and sums", "known_error": "In our tests of r²SCAN on magnetic insulators, mostly with a U, the highest optical frequency at Γ, without any longitudinal shift, was typically 1% from the measured one and at worst 35% (17 crystals), and the entropy, which lacks the spins' part, up to 22% too low (4)."}, "notes": ["The force constants are from frozen waves at 8 distinct wavevectors, on a superlattice that is at least 17 Å across.", "Its magnetic state has less symmetry than its space group, as has any distortion that comes with it, which can split modes, and where it makes two kinds of one named point, the softer is listed.", "The LO–TO splitting is from Born charges and ε∞ found by perturbation theory with PBEsol+U, on the crystal as relaxed in PBEsol+U, with a U of 6.2 eV on W, so the longitudinal modes and the highest frequency are less sure than the rest.", "The sums over the modes are given whether or not the crystal survives to each temperature, and leave out anharmonicity, thermal expansion and the spins' part.", "The forces are those of its calculated ferrimagnetic order at 0 K.", "An instability between the calculated wavevectors could be missed, as could a weak one to a uniform strain.", "The Debye temperature is that of a Debye spectrum with the same mean frequency, and can lie far from the usual one, which rests on the sound waves.", "The dispersion's lines are in the reciprocal axes of the conventional cell, and run from Γ up to the wave that doubles the primitive cell. A point with * is interpolated, which is least sure for the lowest branches, and can make a real mode imaginary. At ζ = 0 the longitudinal modes have their shift for that direction. The moments make some equivalent directions unlike. Each line is only one of those, and its indices don't say which.", "The values leave out spin–orbit coupling.", "The remaining notes are on the crystal's structure and ground state.", "The magnetic orders were compared without spin–orbit coupling, which is strong on W, and can change which is lowest.", "r²SCAN+U+rVV10 can choose the wrong magnetic order, or give one to a crystal that really has none."], "caution": "The crystal's structure or ground state is in some doubt; see the notes after the results.", "values": {"has_imaginary_modes": false, "highest_frequency_cm-1": 339, "optical_frequencies_at_gamma_cm-1": [36, 41, 41, 52, 56, 56, 57, 62, 64, 72, 79, 81, 82, 83, 87, 91, 93, 94, 97, 101, 110, 110, 113, 114, 116, 127, 134, 136, 137, 139, 140, 141, 145, 145, 149, 154, 157, 157, 160, 161, 162, 164, 164, 166, 168, 262, 263, 266, 267, 267, 268, 269, 272, 272, 273, 277, 278, 298, 301, 302, 303, 303, 305, 311, 312, 314, 314, 317, 318, 319, 321, 325, 326, 332, 339], "frequencies_at_zone_boundary_cm-1": {"M": [19, 28, 32, 37, 41, 43, 46, 51, 54, 59, 60, 62, 69, 78, 81, 82, 83, 87, 91, 94, 95, 98, 100, 110, 110, 113, 115, 116, 127, 133, 134, 136, 138, 141, 142, 145, 146, 148, 155, 155, 158, 160, 161, 163, 164, 165, 166, 168, 262, 263, 266, 267, 268, 269, 271, 272, 273, 276, 277, 279, 297, 300, 302, 303, 305, 308, 311, 313, 315, 315, 316, 318, 320, 323, 328, 330, 334, 337], "A": [22, 23, 37, 37, 38, 48, 49, 53, 58, 59, 60, 60, 69, 78, 80, 81, 81, 86, 88, 91, 92, 95, 99, 112, 113, 114, 116, 117, 126, 136, 136, 138, 139, 140, 141, 146, 148, 149, 154, 156, 158, 159, 161, 162, 162, 164, 166, 170, 262, 263, 266, 266, 267, 270, 271, 272, 273, 276, 278, 278, 297, 300, 301, 305, 305, 307, 309, 312, 314, 315, 316, 318, 321, 322, 327, 330, 337, 338], "L": [29, 34, 35, 38, 40, 42, 50, 51, 54, 58, 61, 63, 66, 77, 79, 81, 83, 87, 89, 91, 94, 95, 100, 110, 111, 113, 117, 118, 126, 134, 135, 136, 138, 141, 141, 146, 147, 149, 155, 156, 157, 158, 162, 162, 163, 164, 166, 170, 263, 264, 266, 267, 268, 270, 270, 272, 273, 276, 276, 278, 298, 301, 302, 303, 303, 308, 310, 311, 314, 316, 317, 318, 322, 326, 327, 330, 332, 336]}, "dispersion_cm-1": {"(ζ, 0, 0)": {"ζ = 0": [0, 0, 0, 36, 41, 41, 52, 56, 57, 60, 62, 64, 72, 79, 81, 82, 83, 87, 91, 94, 94, 97, 101, 110, 111, 113, 114, 117, 127, 134, 136, 137, 139, 140, 141, 145, 145, 149, 154, 157, 157, 160, 161, 162, 164, 166, 166, 168, 263, 263, 266, 267, 267, 269, 270, 272, 273, 277, 278, 279, 298, 301, 302, 303, 303, 306, 311, 313, 314, 315, 317, 319, 320, 322, 326, 331, 333, 339], "ζ = 1/4*": [12, 17, 25, 36, 41, 43, 49, 52, 59, 60, 61, 62, 71, 79, 81, 81, 83, 87, 92, 94, 95, 97, 101, 109, 111, 112, 115, 116, 127, 133, 134, 137, 139, 141, 142, 145, 146, 149, 155, 156, 158, 159, 161, 163, 164, 165, 166, 168, 263, 264, 266, 267, 267, 270, 270, 272, 273, 276, 278, 279, 297, 300, 302, 303, 304, 307, 311, 312, 314, 315, 316, 319, 322, 322, 327, 330, 334, 338], "ζ = 1/2": [20, 29, 32, 37, 42, 43, 46, 51, 54, 59, 61, 62, 70, 79, 81, 82, 83, 87, 91, 94, 95, 97, 101, 108, 111, 113, 115, 116, 127, 133, 133, 136, 138, 141, 143, 145, 146, 149, 155, 156, 158, 160, 161, 163, 163, 166, 166, 168, 263, 264, 266, 267, 267, 270, 270, 272, 274, 275, 278, 278, 297, 300, 302, 303, 305, 307, 310, 313, 315, 316, 316, 318, 321, 323, 327, 329, 335, 337]}, "(ζ, ζ, 0)": {"ζ = 0": [0, 0, 0, 36, 41, 41, 52, 56, 57, 60, 62, 64, 72, 79, 81, 82, 83, 87, 91, 94, 94, 97, 101, 110, 111, 113, 114, 117, 127, 134, 136, 137, 139, 140, 141, 145, 145, 149, 154, 157, 157, 160, 161, 162, 164, 165, 166, 168, 263, 263, 266, 267, 267, 269, 270, 272, 273, 277, 278, 280, 298, 301, 302, 303, 303, 306, 311, 313, 314, 315, 317, 319, 321, 321, 326, 332, 332, 339], "ζ = 1/3*": [26, 32, 32, 34, 41, 41, 49, 50, 56, 58, 59, 64, 68, 78, 80, 82, 82, 87, 91, 94, 95, 98, 101, 110, 110, 112, 114, 116, 128, 132, 135, 136, 137, 142, 142, 145, 146, 149, 155, 156, 158, 160, 161, 163, 164, 165, 166, 168, 262, 263, 266, 267, 268, 270, 272, 272, 274, 275, 277, 279, 296, 300, 301, 305, 305, 307, 310, 313, 315, 315, 316, 318, 320, 324, 327, 331, 334, 336], "ζ = 1/2": [20, 28, 32, 37, 41, 43, 46, 51, 54, 59, 61, 64, 68, 79, 79, 82, 83, 87, 91, 94, 95, 97, 102, 109, 110, 113, 114, 116, 128, 133, 133, 137, 138, 141, 142, 145, 146, 149, 155, 156, 157, 160, 161, 163, 164, 164, 166, 169, 262, 264, 267, 267, 268, 269, 272, 272, 273, 276, 277, 279, 297, 299, 303, 305, 305, 306, 310, 312, 314, 315, 317, 318, 322, 324, 326, 329, 334, 337]}, "(0, 0, ζ)": {"ζ = 0": [0, 0, 0, 36, 41, 41, 56, 56, 57, 58, 62, 64, 72, 79, 81, 82, 83, 87, 91, 93, 94, 97, 101, 110, 111, 113, 114, 116, 127, 134, 137, 137, 139, 141, 141, 145, 145, 149, 155, 157, 157, 160, 161, 162, 164, 165, 166, 168, 263, 263, 266, 267, 267, 269, 271, 272, 273, 276, 278, 280, 298, 301, 302, 303, 303, 305, 311, 313, 314, 315, 317, 319, 321, 322, 326, 332, 333, 339], "ζ = 1/4*": [14, 14, 25, 39, 40, 41, 54, 56, 56, 57, 62, 63, 71, 79, 80, 82, 82, 87, 90, 92, 93, 96, 100, 111, 112, 114, 114, 117, 127, 135, 136, 137, 139, 140, 141, 145, 146, 149, 155, 156, 158, 159, 161, 162, 163, 164, 166, 169, 262, 263, 266, 267, 267, 270, 271, 272, 273, 276, 278, 279, 297, 301, 302, 304, 304, 307, 310, 312, 314, 315, 317, 318, 321, 322, 326, 331, 335, 338], "ζ = 1/2": [22, 23, 37, 37, 38, 48, 49, 53, 58, 59, 60, 60, 69, 78, 80, 81, 81, 86, 88, 91, 92, 95, 99, 112, 113, 114, 116, 117, 126, 136, 136, 138, 139, 140, 141, 146, 148, 149, 154, 156, 158, 159, 161, 162, 162, 164, 166, 170, 262, 263, 266, 266, 267, 270, 271, 272, 273, 276, 278, 278, 297, 300, 301, 305, 305, 307, 309, 312, 314, 315, 316, 318, 321, 322, 327, 330, 337, 338]}}, "density_of_states": {"bin_width_cm-1": 20, "percent_of_modes": [1, 5, 8, 6, 10, 7, 6, 11, 8, 0, 0, 0, 0, 15, 2, 14, 8]}, "mean_frequency_cm-1": 179, "mean_frequency_by_element_cm-1": {"Cs": 56, "W": 131, "Cl": 209}, "debye_temperature_of_the_mean_frequency_K": 344, "widest_gap_cm-1": 92, "branch_groups": [{"branches": 23, "range_cm-1": [0, 102], "kinetic_energy_percent": {"W": 43, "Cl": 32, "Cs": 25}}, {"branches": 5, "range_cm-1": [108, 118], "kinetic_energy_percent": {"Cl": 74, "W": 25}}, {"branches": 20, "range_cm-1": [126, 170], "kinetic_energy_percent": {"Cl": 82, "W": 18}}, {"branches": 12, "range_cm-1": [262, 280], "kinetic_energy_percent": {"Cl": 91}}, {"branches": 18, "range_cm-1": [296, 339], "kinetic_energy_percent": {"Cl": 87, "W": 13}}], "zero_point_energy_meV_per_atom": 33.3, "vibrational_free_energy_meV_per_atom": {"50 K": 32, "100 K": 28, "200 K": 7, "298 K": -24, "600 K": -162, "1000 K": -403}, "vibrational_entropy_J_per_K_mol_atoms": {"50 K": 5.2, "100 K": 13.1, "200 K": 25.8, "298 K": 34.7, "600 K": 51.4, "1000 K": 64.0}, "isochoric_heat_capacity_J_per_K_mol_atoms": {"50 K": 8.0, "100 K": 15.0, "200 K": 21.2, "298 K": 23.1, "600 K": 24.4, "1000 K": 24.8}, "isochoric_specific_heat_at_298_K_J_per_g_K": 0.299, "mean_on_site_force_constant_N_per_m": {"Cs": 27, "W": 276, "Cl": 109}, "rms_displacement_along_one_axis_at_298_K_Å": {"Cs": 0.156, "W": 0.109, "Cl": 0.135}, "rms_displacement_along_one_axis_at_0_K_Å": {"Cs": 0.05, "W": 0.034, "Cl": 0.057}, "rms_displacement_by_axis_at_298_K_Å": {"Cs": {"c": 0.17, "perpendicular to c": 0.149}, "W": {"c": 0.106, "perpendicular to c": 0.11}, "Cl": {"c": 0.134, "perpendicular to c": 0.136}}}, "structure": {"cell": {"a": 9.34, "c": 8.594}, "sites": [["Cs", "2d", "1/3", "2/3", 0.1214], ["W", "6g", 0.0375, 0.2086, 0.6468], ["Cl", "6g", 0.0407, 0.2287, 0.1749], ["Cl", "6g", 0.0767, 0.4359, 0.8091], ["Cl", "6g", 0.1472, 0.7283, 0.4999]], "relaxed_in": "r²SCAN+U+rVV10 (U = 3 eV on W)", "starting_structure": "a calculated one from the Materials Project"}, "ground_state": {"method": "r²SCAN+U+rVV10", "program": "dft", "energy_above_hull_meV_per_atom": 134, "magnetic_order": "ferrimagnetic"}, "notes_on_the_results": {"notes": ["The optical frequencies at Γ are without the shift of the longitudinal modes, which takes none above the highest.", "The zone's boundary is listed only where a wave doubles the cell. The softest mode there has 58% of its kinetic energy on W and 32% on Cl.", "The remaining notes are on the crystal's structure and ground state.", "The lowest calculated mixture of competing phases rests on the fitted energy of W, with which that metal's compounds are usually off by 0.1 eV for each of its atoms, and seldom by over 0.3. Alloys and other metal-rich compounds of W are left out in r²SCAN+U+rVV10, and one of them might lower the mixture.", "Its opposed W moments are equal, as in an antiferromagnet, and it counts as ferrimagnetic only because the cell that was calculated lacks the symmetry that relates their sites in the structure that is given.", "In its magnetic order, a distortion shifts atoms by up to 0.08 Å, which is averaged out in the structure that is given.", "The gap in r²SCAN+U+rVV10 may be too narrow, but a U on Mo or W can also open a gap in a crystal that is really a metal.", "A U works against bonds between atoms of Mo or W, and favours moments in their place: in our tests with r²SCAN, it removed the pairs of MoO₂'s measured structure, and took the real La₂Mo₂O₇ from 9 to 67 meV per atom above the hull. Here such atoms have moments and lie near enough to bond, so those moments, the structure and any gap may be false, and the crystal may seem more stable than it is."]}, "run_times": {"this_property": ["r²SCAN+U+rVV10 single point, 703 runs (spin-polarised): from 40 s (26 atoms, 4×4×4 k-mesh) to 3.5 min (52 atoms, 32 k-points) on 16 vCPUs (AMD EPYC), summing to 23 h.", "PBEsol+U single point, 2 runs (26 atoms, spin-polarised): 26 s (3×3×3 k-mesh) and 70 s (64 k-points) on 16 vCPUs (AMD EPYC).", "PBEsol+U relaxation (26 atoms, 3×3×3 k-mesh, spin-polarised, 7 steps): 44 s on 16 vCPUs (AMD EPYC).", "PBEsol+U single point with band energies, 2 runs (26 atoms, 64 k-points, spin-polarised): 2.4 min (bands at 107 k-points) and 2.5 min (bands at 76 k-points) on 16 vCPUs (AMD EPYC).", "PBEsol+U DFPT permittivity and Born charges with their ground state (26 atoms, 3×3×3 k-mesh, further k-points of its own for the field's response, spin-polarised): 4.2 min on 16 vCPUs (AMD EPYC).", "phonopy, phonon spectrum and thermal properties from given force constants (26 atoms): 9 s on 4 vCPUs (AMD EPYC).", "phonopy, phonon density of states from given force constants (26 atoms): 4 s on 4 vCPUs (AMD EPYC).", "phonopy, phonon dispersion from given force constants (26 atoms): 2 s on 4 vCPUs (AMD EPYC).", "Together these used 373 vCPU-hours."]}}